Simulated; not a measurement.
{"formula": "Pd5AuGa6", "space_group": "Cmmm", "property": "Bader charges", "method": {"name": "r²SCAN, with Bader's analysis of the density", "program": "our DFT code", "known_error": "In our tests on over 100 crystals, our DFT code's and VASP's mean charges of an element differed by 0.01 e in the median, and by about 0.3 e at most, in perchlorates, where our DFT code's match a calculation with all the electrons."}, "notes": ["Sites are numbered by element in the order of the structure's list, and are given only where an element's atoms differ by 0.05 e or more.", "A Bader charge is not an oxidation state: in a salt it's usually smaller, and in an alloy it also counts how the atoms share the space.", "Our own script averages the atoms' charges, and gives any maximum of the density on a bond between two like atoms of a non-metal or metalloid to those atoms.", "Electrons between the atoms, as in an electride, count as an atom's unless the density has a maximum there.", "The values leave out spin–orbit coupling."], "values": {"mean_charges_e": {"Pd": -0.52, "Au": -0.74, "Ga": 0.56}, "charges_of_unlike_sites_e": {"Pd1": -0.49, "Pd2": -0.56, "Pd3": -0.5}, "mean_basin_volumes_Å3": {"Pd": 16.9, "Au": 19.7, "Ga": 12.5}}, "structure": {"cell": {"a": 4.376, "b": 13.254, "c": 6.177}, "sites": [["Pd", "2a", 0, 0, 0], ["Pd", "4i", 0, 0.3388, 0], ["Pd", "4j", 0, 0.3304, 0.5], ["Au", "2d", 0, 0, 0.5], ["Ga", "4l", 0, 0.5, 0.2461], ["Ga", "8n", 0, 0.1708, 0.2442]], "relaxed_in": "r²SCAN", "starting_structure": "a calculated one from the Alexandria database"}, "ground_state": {"method": "r²SCAN", "program": "our DFT code", "energy_above_hull_meV_per_atom": 115, "magnetic_order": "none"}, "notes_on_the_results": {"notes": ["The remaining notes are on the crystal's structure and ground state.", "The crystal's relaxation began in space group C2/m with 12 atoms in the primitive cell, and ended within 0.03 Å of the higher symmetry of space group Cmmm."]}, "run_times": {"this_property": ["Our DFT code, r²SCAN single point with Bader charges (12 atoms, 480 k-points): 49 s on 4 vCPUs (AMD EPYC)."]}}